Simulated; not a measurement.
{"formula": "InGaSn", "space_group": "I4mm", "property": "plasma frequency and Fermi velocity", "method": {"name": "r²SCAN", "program": "The DFT code and BoltzTraP2 26.3.1", "known_error": "In our tests on 28 metals, its plasma frequencies missed the measured ones by 13% in the median and were mostly too high, most of all in the magnets Fe and FeSn, at 1.7 and 2.6 times the measured."}, "notes": ["BoltzTraP2 interpolated the bands from 638 irreducible k-points. The sums over the Fermi surface are at 300 K, without spin–orbit coupling. The plasma frequency is Drude's, unscreened. All electrons are taken to have one mean free path λ, which isn't calculated. Correlations that make electrons heavier are left out.", "The remaining notes are on the crystal's structure and ground state.", "r²SCAN puts grey tin, the reference for Sn, about 0.1 eV per atom too far below white tin, the metal (against the real difference in Mehl et al., arXiv:2010.07168). So a metal's formation energy can be about 0.1 eV too high for each Sn atom, as our fit to measured intermetallics also finds, with a wide scatter. That changes its energy above the hull only where elemental Sn is a competing phase."], "values": {"plasma_frequency_eV": 9.25, "rms_fermi_velocity_1e5_m_per_s": 13.5, "resistivity_times_mean_free_path_1e-16_ohm_m2": 8.18, "lowest_plasma_frequency_eV": 7.27, "highest_plasma_frequency_eV": 10.09, "resistivity_times_mean_free_path_along_best_axis_1e-16_ohm_m2": 7.1, "resistivity_times_mean_free_path_along_worst_axis_1e-16_ohm_m2": 11.8}, "structure": {"cell": {"a": 3.391, "c": 12.493}, "sites": [["In", "2a", 0, 0, 0], ["Ga", "2a", 0, 0, 0.3436], ["Sn", "2a", 0, 0, 0.6903]], "relaxed_in": "r²SCAN", "starting_structure": "a calculated one from the Alexandria database"}, "ground_state": {"method": "r²SCAN", "program": "dft", "energy_above_hull_meV_per_atom": 143, "magnetic_order": "none"}, "notes_on_the_results": {"notes": ["The plasma frequency is 10.09 eV in the ab plane and 7.27 along c, with a root mean square of 9.25. On their own k-mesh, these sums have 0.43 states per eV and atom at the Fermi level.", "The resistivity times λ is 7.10 × 10⁻¹⁶ Ω m² in the ab plane and 11.8 along c, with a harmonic mean of 8.18."]}, "run_times": {"this_property": ["r²SCAN single point with band energies, 5 runs (3 atoms, 576 k-points): from 8 s (bands at 108 k-points) to 17 s (bands at 320 k-points) on 4 vCPUs (AMD EPYC), summing to 65 s.", "BoltzTraP2, band interpolation and Boltzmann transport, 3 runs (3 atoms, 5 bands): from 9 s (108 irreducible k-points) to 15 s (264 irreducible k-points) on 4 vCPUs (Intel Xeon), summing to 36 s.", "Together these used 6.7 vCPU-minutes."]}}